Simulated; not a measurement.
{"fragment": "CH3CHCHC(CH3)O", "formula": "C5H8O", "face": "θ-CuAl₂(101)", "about": "Part of a network of reactions for the thermal atomic layer deposition of CuAl2 on itself. The slab was cut from the crystal at rev-vdW-DF2's lattice (a = 6.044, c = 4.870 Å), and is 6.3 Å thick, with its lowest 42% of atoms held and Al and Cu outermost. In rev-vdW-DF2 its surface energy is 20% above that of the lowest face that was tried, (001), at chemical potentials midway between those of the film's equilibria with its two neighbouring solids. In rev-vdW-DF2's tests of this slab with Cl, CO and an adatom, a finer k-mesh than the energies' moved an energy of adsorption by up to 0.03 eV (2.5%), a wider cell (where the site was the same) by 0.01 eV (1.1%), and more held layers by 0.11 eV (10.4%), where the percentages are of those energies' mean size. By rev-vdW-DF2's static energies this ending would take up more Al even at the film's Al-poor limit, so a lone fragment here binds to a face that would probably be partly covered. The film is taken to be this form of the crystal, though it may grow in another, or be amorphous.", "method": "Plane-wave PAW DFT. rev-vdW-DF2 made the structures and vibrations, from starts that learned potentials proposed, and r²SCAN+rVV10, optB88-vdW and RPBE are single points on those structures. optB88-vdW is close kin to rev-vdW-DF2, so their agreement shows little, and RPBE has no dispersion, so it binds large fragments too weakly. A star marks what is adsorbed. Each fragment is alone in its cell on a clean face, where a film that grows is crowded and rough. Energies are electronic, with no zero-point energy unless they say so. The slab is Al48Cu24, with its lowest 30 atoms held, in a cell of 1.41 nm² by 22.5 Å, with a dipole correction. Its k-mesh is 2×2 shifted for structures and 3×3 shifted for energies, which are extrapolated from a Gaussian smearing of 0.2 eV. Each energy had a search for lower electronic states. rev-vdW-DF2's also tested for a magnet, and the other methods have spin only where it found one. Free molecules and solids were relaxed in rev-vdW-DF2 too, in cells and meshes of their own, and each method has one cutoff for them and the slab. Atoms count as bonded within 1.22 times the sum of their covalent radii plus 0.1 Å, and hollows of different stacking aren't told apart. Wavenumbers are with the slab held still, so by the reduced mass the stretch of a bond to one of its atoms is too low, by up to about half where that atom is much the lighter.", "search": "The learned potential PET-MAD relaxed 112 starts, which were made by docking it at random sites. It then tried 96 changes to the lowest. Another learned potential relaxed 144 more starts. DFT relaxed 5 of the proposed structures.", "known_errors": ["Against 9 binding energies of H, O and small molecules on Ru, Rh and Ir, derived from measurements, the mean absolute error was 0.33 eV (29% of the mean size) in rev-vdW-DF2, 0.49 (43%) in r²SCAN+rVV10, 0.33 (29%) in optB88-vdW and 0.29 (25%) in RPBE. In rev-vdW-DF2, all of them were too strong. RPBE's error is mostly that of NH₃ and two alkanes, which it binds too weakly or not at all. In rev-vdW-DF2, 7 differences between them of over 0.2 eV (0.61 on average) were 25% off, and 100% had the right sign. So rev-vdW-DF2 missed our pass mark (0.2 eV and 25%, with differences under 50% off and 85% right in sign). Trends between faces are barely tested. No measured case had a halogen, a precursor or a large ligand, or was on Mo or a compound.", "A random 75 early fragments were searched again, about three times as hard and from another seed. In rev-vdW-DF2 that found a state over 0.1 eV lower (3% of a mean formation energy) in 6 of them, by at most 0.8 eV. The larger ones among them had had about 50 to 65 starts on PET-MAD, where later ones have 112."], "first_starts_that_became_something_else_on_PET-MAD": {"CH3CHCHCCH3* + O*": 1}, "adsorption_energy_eV": {"reaction": "CH3CHCHC(CH3)O(g) → CH3CHCHC(CH3)O*", "rev-vdW-DF2": -1.79, "r²SCAN+rVV10": -2.16, "optB88-vdW": -1.84, "RPBE": -0.54, "range": "1.62 eV, 102% of their mean size (0.37 eV without RPBE)", "signs": "agree"}, "formation_energy_eV": {"reaction": "5 CH4(g) + H2O(g) → CH3CHCHC(CH3)O* + 7 H2(g)", "rev-vdW-DF2": 3.61, "r²SCAN+rVV10": 3.92, "optB88-vdW": 3.47, "RPBE": 5.42, "range": "1.95 eV, 48% of their mean size (0.45 eV without RPBE)", "signs": "agree"}, "desorption": {"about": "Whole, by detailed balance with an ideal gas, assuming that every collision sticks with no barrier, on 15 sites a nm². It may react sooner. The adsorbate's atoms vibrate harmonically on a rigid slab, with imaginary modes and those under 50 cm⁻¹ raised to that, which understates the entropy of what is loosely bound.", "°C": [200, 300, 400], "rev-vdW-DF2_zero_point_change_on_adsorbing_eV": 0.02, "free_energy_of_adsorption_at_10_Pa_eV": {"rev-vdW-DF2": [-0.36, -0.07, 0.22], "r²SCAN+rVV10": [-0.73, -0.44, -0.15], "optB88-vdW": [-0.41, -0.12, 0.17]}, "log10_rate_constant_per_s": {"rev-vdW-DF2": [0.1, 3.3, 5.5], "r²SCAN+rVV10": [-3.9, 0.0, 2.7], "optB88-vdW": [-0.4, 2.9, 5.2], "range": [4.0, 3.3, 2.8]}, "unbound_at_this_structure_or_too_weakly_bound_for_a_rate_in": ["RPBE"]}, "in_rev-vdW-DF2": {"bonded": "C to 1 Al; C to 1 Cu; O to 1 Al", "bonds_to_the_slab_Å": {"C5–Al(s)": [2.06], "C7–Cu(s)": [2.17], "O14–Al(s)": [1.78]}, "own_bonds_Å": {"C1–C5": 1.53, "C5–C7": 1.51, "C7–C9": 1.39, "C9–C10": 1.5, "C9–O14": 1.35}, "bader_charge_e": -1.35, "bader_charges_e": {"C1": 0.03, "C5": -0.53, "C7": -0.15, "C9": 0.57, "C10": 0.01, "O14": -1.36}, "work_function_eV": {"clean": 4.6, "with_it": 4.29}, "d_band_centre_of_the_bonded_atoms_when_clean_eV": -3.3, "largest_move_of_a_slab_atom_Å": 0.21, "wavenumbers_cm-1": "53 73 82 121 161 163 207 241 273 340 426 465 477 537 582 760 815 892 922 986 997 1028 1061 1101 1189 1254 1295 1351 1357 1401 1411 1434 1441 1496 2906 2920 2940 2963 2966 2977 2995 3045", "poses_and_their_eV_above_it_on_the_structures_mesh": [["C to 1 Al; C to 1 Cu; O to 1 Al", 0.0], ["C to 1 Al; C to 1 Cu (×2); O to 1 Al", 0.03], ["C to 1 Al; O to 2 Al", 0.06], ["C to 1 Al; O to 1 Al", 0.11], ["C to 1 Al; O to 1 Al and 1 Cu", 0.14]], "structure_Å": "C1 0.00 0.00 2.82; H2 -0.93 -0.50 2.49; H3 -0.18 0.38 3.84; H4 0.79 -0.77 2.88; C5 0.39 1.13 1.87; H6 1.34 1.59 2.18; C7 -0.68 2.18 1.72; H8 -1.72 1.81 1.67; C9 -0.57 3.55 1.94; C10 0.60 4.22 2.59; H11 1.45 3.56 2.76; H12 0.25 4.61 3.56; H13 0.93 5.10 2.00; O14 -1.59 4.38 1.69; Al(s) 0.77 0.47 -0.04; Cu(s) -0.79 2.43 -0.43; Al(s) -2.19 4.75 0.05"}, "run_times": ["a search for a fragment's poses with the learned potential PET-MAD (86 atoms): 859 s on 16 vCPUs (AMD EPYC).", "relaxations with a learned potential, and not DFT (86 atoms): 10 s on one shared H100.", "rev-vdW-DF2 relaxation of a slab, 6 runs (72 to 86 atoms): 53 to 465 s each on 16 vCPUs (AMD EPYC, Intel Xeon).", "rev-vdW-DF2 single point on a slab, with a search for lower electronic states, 4 runs (72 to 86 atoms): 18 to 333 s each on 16 vCPUs (AMD EPYC, Intel Xeon).", "r²SCAN+rVV10 single point on a slab, with a search for lower electronic states, 2 runs (72 to 86 atoms): 120 to 152 s each on 16 vCPUs (AMD EPYC, Intel Xeon).", "optB88-vdW single point on a slab, with a search for lower electronic states, 2 runs (72 to 86 atoms): 28 to 62 s each on 16 vCPUs (AMD EPYC).", "RPBE single point on a slab, with a search for lower electronic states, 2 runs (72 to 86 atoms): 21 to 47 s each on 16 vCPUs (AMD EPYC).", "rev-vdW-DF2 force constants of an adsorbate by finite differences in the DFT code, 3 runs (86 atoms): 390 to 1,064 s each on 16 vCPUs (AMD EPYC, Intel Xeon)."]}